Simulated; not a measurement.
{"formula": "NaIO4", "space_group": "I4_1/a", "property": "the electronic and static permittivities, Born charges and optical vibrations at Γ", "method": {"name": "the dielectric response, starting from the crystal as relaxed in PBE", "program": "our DFT code", "run_in": "PBE", "as_run": ["Our DFT code calculated the response to a field and the vibrations at Γ by perturbation theory in PBE, for the relaxed crystal."], "by_quantity": ["birefringence: PBE, of the electrons alone, at long wavelengths; in size", "refractive index: PBE, of the electrons alone, at long wavelengths"], "in_general": "Perturbation theory gives the electronic permittivity and, except in most magnets, the Born charges. Where it can't take the ground state's functional, another stands in. Harmonic vibrations give the ions' part. Against measurements, r²SCAN's electronic permittivity was typically 5% off (HSE06's 2%), at worst 31% high or 66% low, and the top frequency 3%. Across 120 crystals, r²SCAN's static permittivity was typically 4% off below 20, and 21% above. Our DFT code gives the electrons' response and force constants. A repeat uses VASP. Our own scripts take slopes where runs give only forces or Berry phases, impose symmetry and sum rules, find the modes, and apply Gonze and Lee's formulas."}, "notes": ["Our DFT code calculated the response to a field and the vibrations at Γ by perturbation theory in PBE, for the relaxed crystal."], "structure": {"origin_choice": 2, "cell": {"a": 5.441, "c": 12.265}, "sites": [["Na", "4a", 0, 0.25, 0.125], ["I", "4b", 0, 0.25, 0.625], ["O", "16f", 0.148, 0.0149, 0.7048]], "relaxed_in": "PBE", "starting_structure": "a measured one from the Crystallography Open Database"}, "values": {"electronic_permittivity": 3.08, "static_permittivity": 9.5, "refractive_index": 1.755, "birefringence": 0.056, "lowest_optical_vibration_at_Γ_in_cm⁻¹": 84, "highest_vibration_at_Γ_without_the_longitudinal_shift_in_cm⁻¹": 801, "highest_vibration_at_Γ_with_the_longitudinal_shift_in_cm⁻¹": 823}, "notes_on_the_results": {"notes": ["Electronic permittivity ε∞, with the ions held: 3.01 in the plane of a and b and 3.21 along c, with a mean of 3.08. Well below the gap and above the vibrations, the mean gives a refractive index of 1.755, and the birefringence is 0.056, with the higher index for a field along c.", "Born charges in e, as means over directions: Na +1.33, I +3.54 (principal values +3.21, +3.21 and +4.20), O −1.22 (principal values −1.72, −1.02 and −0.91).", "Static permittivity, with the ions free and the cell held: 9.10 in the plane of a and b and 10.2 along c, with a mean of 9.46. Of the 6.38 that the ions add to the mean, 2.49 comes from the vibration at 110 cm⁻¹ (kinetic energy 68% O and 32% Na), 1.34 from that at 88 cm⁻¹ (89% Na) and 0.95 from that at 126 cm⁻¹ (57% Na and 37% O). The polar vibrations' mean frequency, weighted by what each adds and taken over inverse squares, is 118 cm⁻¹.", "Optical vibrations at Γ, without the longitudinal shift, run from 84 to 801 cm⁻¹, and number 33. The lowest one's kinetic energy is 72% I and 20% O, and the highest one's 84% O and 16% I. With the field that a long polar wave brings, the highest frequency in any direction is 823 cm⁻¹."]}, "run_times": {"this_calculation": ["Our DFT code, PBE DFPT Γ-point phonons, permittivity and Born charges with their ground state (12 atoms, 75 k-points, 144-point k-mesh for the field's response in a reduced basis): 70 s on 16 vCPUs (AMD EPYC)."]}}